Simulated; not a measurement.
{"material": "amorphous Mg₂Nb₂O₇ on 4H-SiC", "family": "amorphous insulators on GaN and silicon carbide", "design": {"channel": "4H-SiC", "host": "Mg", "guest": "Nb", "share": 0.5, "nitrogen": 0}, "what": "one periodic stack of amorphous Mg₂Nb₂O₇ and 4H-SiC(0001), with two interfaces", "formula": "Mg18Nb18C120H24O75Si120", "method": "Quenched from the melt with the learned potential PET-MAD, and partly relaxed in r²SCAN with the channel's inner planes held. The barriers use this stack's line-up, HSE06 edges for the channel, and dielectric-dependent PBE0 edges for the vibrating glass. The channel is two mirrored halves, whose backs are capped with hydrogen and face each other across a gap.", "check_against_measurements": {"summary": "Barriers for holes were compared with 18 photoemission values from three groups, mostly of simple oxides on GaN. A change of insulator within one group's values was 0.63 eV off, against 1.03 eV for predicting no change, but among the metal oxides alone it was hardly better than predicting no change. Barriers for electrons failed the same check (1.6 eV off, no better than no change), and oxynitrides, the interface's own dipole and the other properties are unchecked.", "properties": {"barrier for holes": {"bar": "missed, with an error in a change of 0.63 eV, where 0.5 was allowed and predicting no change gives 1.03", "least_change_taken_as_resolved": "0.65 eV"}}, "failed": {"barrier for electrons": "an error in a change of 1.63 eV, against a bar of 0.50 and 1.60 for predicting no change"}}, "known_limit": "Against 12 measured cases on GaN and SiC, ten of this method's conduction edges were within about 0.8 eV, as often high as low. MgO's was about 3 eV too low, and that of an oxide of Al and Ti 1.5 eV too high. So a change in the barrier for electrons between insulators was no better than predicting none.", "caveats": ["By our own rule, a cell is partly crystallised if its cations' strongest Bragg peak is over half a perfect crystal's. Glassy ones have 0.15 to 0.4 of it, and some lie between.", "The hybrid's gaps of these glasses can miss those of real films by about 2 eV either way. Silica's is 9.9 eV against a measured 8.9 (Afanas'ev and Stesmans, 2000), and MgO's barriers on GaN are 2.3 eV for holes and 0.1 for electrons, against a measured 1.2 and 2.8 (Supardan and colleagues, 2019)."], "quench_ps": 13.8, "partly_crystallised": false, "strongest_bragg_peak_of_the_cations": 0.277, "barriers_ev": {"electrons": 0.272, "holes": 2.27}, "r2scan_gap_at_one_k_point_ev": 2.126, "largest_force_left_ev_angstrom": 0.058, "structure_from_learned_potential": {"lattice_angstrom": [[9.228, 5.328, 0.0], [-9.228, 5.328, 0.0], [0.0, 0.0, 45.858]], "sites_fractional": [["Si", 0.9998, 0.5003, 0.5973], ["Si", 0.165, 0.8324, 0.597], ["Si", 0.9966, 0.9995, 0.6002], ["Si", 0.1688, 0.3321, 0.5977], ["Si", 0.3369, 0.6678, 0.598], ["Si", 0.333, 0.1665, 0.5977], ["Si", 0.4993, 0.4997, 0.5973], ["Si", 0.6649, 0.8333, 0.5981], ["Si", 0.5, 0.0026, 0.597], ["Si", 0.6678, 0.3343, 0.5974], ["Si", 0.8343, 0.6678, 0.5981], ["Si", 0.8351, 0.1695, 0.5981], ["C", 0.168, 0.6663, 0.5844], ["C", 0.3319, 0.9999, 0.584], ["C", 0.1651, 0.1641, 0.5846], ["C", 0.3333, 0.4997, 0.5838], ["C", 0.5006, 0.8356, 0.584], ["C", 0.5002, 0.3331, 0.5839], ["C", 0.6668, 0.6669, 0.5843], ["C", 0.8322, 0.0009, 0.5849], ["C", 0.6685, 0.1684, 0.5839], ["C", 0.8337, 0.5011, 0.5837], ["C", 0.999, 0.8349, 0.5844], ["C", 0.0023, 0.3344, 0.5843], ["Si", 0.1669, 0.6664, 0.5429], ["Si", 0.3328, 1.0, 0.5427], ["Si", 0.166, 0.1657, 0.5431], ["Si", 0.3332, 0.4998, 0.5427], ["Si", 0.5002, 0.8338, 0.5428], ["Si", 0.5, 0.3334, 0.5427], ["Si", 0.6668, 0.6667, 0.5429], ["Si", 0.8331, 0.0001, 0.5433], ["Si", 0.6672, 0.1669, 0.5427], ["Si", 0.8332, 0.5003, 0.5427], ["Si", 0.9996, 0.834, 0.5431], ["Si", 0.0005, 0.3335, 0.5429], ["C", 0.1667, 0.5, 0.5291], ["C", 0.3333, 0.8333, 0.5291], ["C", 0.1667, 1.0, 0.5291], ["C", 0.3333, 0.3333, 0.5291], ["C", 0.5, 0.6667, 0.5291], ["C", 0.5, 0.1667, 0.5291], ["C", 0.6667, 0.5, 0.5291], ["C", 0.8333, 0.8333, 0.5291], ["C", 0.6667, 1.0, 0.5291], ["C", 0.8333, 0.3333, 0.5291], ["C", 0.0, 0.6667, 0.5291], ["C", 0.0, 0.1667, 0.5291], ["Si", 0.1667, 0.5, 0.4878], ["Si", 0.3333, 0.8333, 0.4878], ["Si", 0.1667, 1.0, 0.4878], ["Si", 0.3333, 0.3333, 0.4878], ["Si", 0.5, 0.6667, 0.4878], ["Si", 0.5, 0.1667, 0.4878], ["Si", 0.6667, 0.5, 0.4878], ["Si", 0.8333, 0.8333, 0.4878], ["Si", 0.6667, 1.0, 0.4878], ["Si", 0.8333, 0.3333, 0.4878], ["Si", 0.0, 0.6667, 0.4878], ["Si", 0.0, 0.1667, 0.4878], ["C", 0.1667, 0.6667, 0.474], ["C", 0.3333, 0.0, 0.474], ["C", 0.1667, 0.1667, 0.474], ["C", 0.3333, 0.5, 0.474], ["C", 0.5, 0.8333, 0.474], ["C", 0.5, 0.3333, 0.474], ["C", 0.6667, 0.6667, 0.474], ["C", 0.8333, 0.0, 0.474], ["C", 0.6667, 0.1667, 0.474], ["C", 0.8333, 0.5, 0.474], ["C", 0.0, 0.8333, 0.474], ["C", 0.0, 0.3333, 0.474], ["Si", 0.1667, 0.6667, 0.4329], ["Si", 0.3333, 0.0, 0.4329], ["Si", 0.1667, 0.1667, 0.4329], ["Si", 0.3333, 0.5, 0.4329], ["Si", 0.5, 0.8333, 0.4329], ["Si", 0.5, 0.3333, 0.4329], ["Si", 0.6667, 0.6667, 0.4329], ["Si", 0.8333, 0.0, 0.4329], ["Si", 0.6667, 0.1667, 0.4329], ["Si", 0.8333, 0.5, 0.4329], ["Si", 0.0, 0.8333, 0.4329], ["Si", 0.0, 0.3333, 0.4329], ["C", 1.0, 0.5, 0.4193], ["C", 0.1667, 0.8333, 0.4193], ["C", 0.0, 0.0, 0.4193], ["C", 0.1667, 0.3333, 0.4193], ["C", 0.3333, 0.6667, 0.4193], ["C", 0.3333, 0.1667, 0.4193], ["C", 0.5, 0.5, 0.4193], ["C", 0.6667, 0.8333, 0.4193], ["C", 0.5, 1.0, 0.4193], ["C", 0.6667, 0.3333, 0.4193], ["C", 0.8333, 0.6667, 0.4193], ["C", 0.8333, 0.1667, 0.4193], ["Si", 1.0, 0.5, 0.378], ["Si", 0.1667, 0.8333, 0.378], ["Si", 0.0, 0.0, 0.378], ["Si", 0.1667, 0.3333, 0.378], ["Si", 0.3333, 0.6667, 0.378], ["Si", 0.3333, 0.1667, 0.378], ["Si", 0.5, 0.5, 0.378], ["Si", 0.6667, 0.8333, 0.378], ["Si", 0.5, 1.0, 0.378], ["Si", 0.6667, 0.3333, 0.378], ["Si", 0.8333, 0.6667, 0.378], ["Si", 0.8333, 0.1667, 0.378], ["C", 0.1667, 0.6667, 0.3642], ["C", 0.3333, 0.0, 0.3642], ["C", 0.1667, 0.1667, 0.3642], ["C", 0.3333, 0.5, 0.3642], ["C", 0.5, 0.8333, 0.3642], ["C", 0.5, 0.3333, 0.3642], ["C", 0.6667, 0.6667, 0.3642], ["C", 0.8333, 0.0, 0.3642], ["C", 0.6667, 0.1667, 0.3642], ["C", 0.8333, 0.5, 0.3642], ["C", 0.0, 0.8333, 0.3642], ["C", 0.0, 0.3333, 0.3642], ["H", 0.1667, 0.6667, 0.3409], ["H", 0.3333, 0.0, 0.3409], ["H", 0.1667, 0.1667, 0.3409], ["H", 0.3333, 0.5, 0.3409], ["H", 0.5, 0.8333, 0.3409], ["H", 0.5, 0.3333, 0.3409], ["H", 0.6667, 0.6667, 0.3409], ["H", 0.8333, 0.0, 0.3409], ["H", 0.6667, 0.1667, 0.3409], ["H", 0.8333, 0.5, 0.3409], ["H", 0.0, 0.8333, 0.3409], ["H", 0.0, 0.3333, 0.3409], ["Si", 0.0004, 0.5027, 0.9989], ["Si", 0.1712, 0.8352, 0.9989], ["Si", 0.0023, 0.0047, 0.9991], ["Si", 0.1656, 0.3355, 0.9989], ["Si", 0.334, 0.6666, 0.9999], ["Si", 0.332, 0.1698, 0.0007], ["Si", 0.499, 0.5025, 0.9999], ["Si", 0.671, 0.8417, 0.9993], ["Si", 0.5028, 0.0057, 0.0008], ["Si", 0.6631, 0.3341, 0.9983], ["Si", 0.8349, 0.67, 0.9989], ["Si", 0.8346, 0.1706, 0.0011], ["C", 0.1679, 0.6676, 0.0134], ["C", 0.3345, 0.0026, 0.0137], ["C", 0.1659, 0.1703, 0.0136], ["C", 0.3325, 0.5005, 0.0133], ["C", 0.501, 0.8359, 0.0129], ["C", 0.5004, 0.3368, 0.0137], ["C", 0.6681, 0.671, 0.0124], ["C", 0.836, 0.0039, 0.014], ["C", 0.6678, 0.1714, 0.0138], ["C", 0.8317, 0.5014, 0.0123], ["C", 0.0021, 0.8356, 0.0123], ["C", 0.0016, 0.3373, 0.0133], ["Si", 0.1668, 0.6667, 0.0546], ["Si", 0.3333, 0.0001, 0.0549], ["Si", 0.1662, 0.1674, 0.0548], ["Si", 0.3328, 0.4997, 0.0548], ["Si", 0.5001, 0.8337, 0.0547], ["Si", 0.5004, 0.3341, 0.0548], ["Si", 0.6672, 0.6675, 0.0544], ["Si", 0.8339, 0.0005, 0.055], ["Si", 0.6667, 0.1679, 0.055], ["Si", 0.8328, 0.5001, 0.0542], ["Si", 0.0004, 0.8336, 0.0543], ["Si", 0.0007, 0.3343, 0.0547], ["C", 0.1667, 0.5, 0.0685], ["C", 0.3333, 0.8333, 0.0685], ["C", 0.1667, 1.0, 0.0685], ["C", 0.3333, 0.3333, 0.0685], ["C", 0.5, 0.6667, 0.0685], ["C", 0.5, 0.1667, 0.0685], ["C", 0.6667, 0.5, 0.0685], ["C", 0.8333, 0.8333, 0.0685], ["C", 0.6667, 1.0, 0.0685], ["C", 0.8333, 0.3333, 0.0685], ["C", 0.0, 0.6667, 0.0685], ["C", 0.0, 0.1667, 0.0685], ["Si", 0.1667, 0.5, 0.1098], ["Si", 0.3333, 0.8333, 0.1098], ["Si", 0.1667, 1.0, 0.1098], ["Si", 0.3333, 0.3333, 0.1098], ["Si", 0.5, 0.6667, 0.1098], ["Si", 0.5, 0.1667, 0.1098], ["Si", 0.6667, 0.5, 0.1098], ["Si", 0.8333, 0.8333, 0.1098], ["Si", 0.6667, 1.0, 0.1098], ["Si", 0.8333, 0.3333, 0.1098], ["Si", 0.0, 0.6667, 0.1098], ["Si", 0.0, 0.1667, 0.1098], ["C", 0.1667, 0.6667, 0.1236], ["C", 0.3333, 0.0, 0.1236], ["C", 0.1667, 0.1667, 0.1236], ["C", 0.3333, 0.5, 0.1236], ["C", 0.5, 0.8333, 0.1236], ["C", 0.5, 0.3333, 0.1236], ["C", 0.6667, 0.6667, 0.1236], ["C", 0.8333, 0.0, 0.1236], ["C", 0.6667, 0.1667, 0.1236], ["C", 0.8333, 0.5, 0.1236], ["C", 0.0, 0.8333, 0.1236], ["C", 0.0, 0.3333, 0.1236], ["Si", 0.1667, 0.6667, 0.1647], ["Si", 0.3333, 0.0, 0.1647], ["Si", 0.1667, 0.1667, 0.1647], ["Si", 0.3333, 0.5, 0.1647], ["Si", 0.5, 0.8333, 0.1647], ["Si", 0.5, 0.3333, 0.1647], ["Si", 0.6667, 0.6667, 0.1647], ["Si", 0.8333, 0.0, 0.1647], ["Si", 0.6667, 0.1667, 0.1647], ["Si", 0.8333, 0.5, 0.1647], ["Si", 0.0, 0.8333, 0.1647], ["Si", 0.0, 0.3333, 0.1647], ["C", 1.0, 0.5, 0.1783], ["C", 0.1667, 0.8333, 0.1783], ["C", 0.0, 0.0, 0.1783], ["C", 0.1667, 0.3333, 0.1783], ["C", 0.3333, 0.6667, 0.1783], ["C", 0.3333, 0.1667, 0.1783], ["C", 0.5, 0.5, 0.1783], ["C", 0.6667, 0.8333, 0.1783], ["C", 0.5, 1.0, 0.1783], ["C", 0.6667, 0.3333, 0.1783], ["C", 0.8333, 0.6667, 0.1783], ["C", 0.8333, 0.1667, 0.1783], ["Si", 1.0, 0.5, 0.2196], ["Si", 0.1667, 0.8333, 0.2196], ["Si", 0.0, 0.0, 0.2196], ["Si", 0.1667, 0.3333, 0.2196], ["Si", 0.3333, 0.6667, 0.2196], ["Si", 0.3333, 0.1667, 0.2196], ["Si", 0.5, 0.5, 0.2196], ["Si", 0.6667, 0.8333, 0.2196], ["Si", 0.5, 1.0, 0.2196], ["Si", 0.6667, 0.3333, 0.2196], ["Si", 0.8333, 0.6667, 0.2196], ["Si", 0.8333, 0.1667, 0.2196], ["C", 0.1667, 0.6667, 0.2334], ["C", 0.3333, 0.0, 0.2334], ["C", 0.1667, 0.1667, 0.2334], ["C", 0.3333, 0.5, 0.2334], ["C", 0.5, 0.8333, 0.2334], ["C", 0.5, 0.3333, 0.2334], ["C", 0.6667, 0.6667, 0.2334], ["C", 0.8333, 0.0, 0.2334], ["C", 0.6667, 0.1667, 0.2334], ["C", 0.8333, 0.5, 0.2334], ["C", 0.0, 0.8333, 0.2334], ["C", 0.0, 0.3333, 0.2334], ["H", 0.1667, 0.6667, 0.2567], ["H", 0.3333, 0.0, 0.2567], ["H", 0.1667, 0.1667, 0.2567], ["H", 0.3333, 0.5, 0.2567], ["H", 0.5, 0.8333, 0.2567], ["H", 0.5, 0.3333, 0.2567], ["H", 0.6667, 0.6667, 0.2567], ["H", 0.8333, 0.0, 0.2567], ["H", 0.6667, 0.1667, 0.2567], ["H", 0.8333, 0.5, 0.2567], ["H", 0.0, 0.8333, 0.2567], ["H", 0.0, 0.3333, 0.2567], ["O", 0.1823, 0.8255, 0.9635], ["O", 0.6933, 0.9409, 0.8566], ["O", 0.6762, 0.85, 0.7475], ["Mg", 0.3322, 0.8244, 0.7078], ["Nb", 0.4813, 0.1376, 0.6626], ["Nb", 0.0292, 0.6818, 0.6616], ["O", 0.976, 0.783, 0.6858], ["O", 0.374, 0.5833, 0.7982], ["Mg", 0.6594, 0.5025, 0.9435], ["Mg", 0.5506, 0.821, 0.8852], ["Nb", 0.1394, 0.4991, 0.7189], ["O", 0.3583, 0.0018, 0.6858], ["O", 0.8356, 0.1948, 0.9118], ["O", 0.978, 0.5497, 0.9031], ["O", 0.4943, 0.4951, 0.6332], ["O", 0.1866, 0.4943, 0.9113], ["O", 0.3272, 0.1706, 0.9655], ["O", 0.3587, 0.6726, 0.6332], ["O", 0.3469, 0.3508, 0.9151], ["Nb", 0.3421, 0.0048, 0.7556], ["Mg", 0.0124, 0.6717, 0.9405], ["O", 0.3124, 0.0879, 0.9099], ["O", 0.3099, 0.6526, 0.7337], ["Mg", 0.8365, 0.8375, 0.6631], ["Mg", 0.9889, 0.7088, 0.7278], ["Mg", 0.9857, 0.1489, 0.6637], ["O", 0.8203, 0.99, 0.689], ["O", 0.3413, 0.6616, 0.9635], ["O", 0.8615, 0.7419, 0.7508], ["O", 0.8346, 0.1766, 0.9655], ["O", 0.7916, 0.4583, 0.8453], ["O", 0.7961, 0.1509, 0.7351], ["Nb", 0.2697, 0.2301, 0.8788], ["Nb", 0.3844, 0.558, 0.8362], ["Mg", 0.9503, 0.2159, 0.7645], ["O", 0.1764, 0.3197, 0.6336], ["O", 0.1267, 0.3405, 0.7385], ["O", 0.6831, 0.1892, 0.8208], ["Nb", 0.8415, 0.3303, 0.6634], ["O", 0.0191, 0.0602, 0.7532], ["Mg", 0.4692, 0.1563, 0.9425], ["O", 0.4889, 0.6561, 0.9121], ["O", 0.2699, 0.3612, 0.8506], ["O", 0.1517, 0.8169, 0.6327], ["O", 0.9944, 0.3391, 0.6836], ["O", 0.0053, 0.8343, 0.9137], ["O", 0.3452, 0.1691, 0.7436], ["Nb", 0.7117, 0.0302, 0.9343], ["O", 0.5103, 0.8339, 0.6886], ["O", 0.5723, 0.5841, 0.8442], ["O", 0.6896, 0.8657, 0.9636], ["Nb", 0.683, 0.0126, 0.8197], ["O", 0.8489, 0.1911, 0.634], ["O", 0.0062, 0.011, 0.9634], ["O", 0.3652, 0.6854, 0.8614], ["O", 0.3427, 0.175, 0.6338], ["O", 0.7785, 0.9282, 0.9113], ["Nb", 0.8886, 0.3445, 0.8288], ["O", 0.9984, 0.5048, 0.9633], ["Mg", 0.1733, 0.1667, 0.9414], ["O", 0.4859, 0.3208, 0.6771], ["O", 0.834, 0.6699, 0.9619], ["O", 0.2931, 0.9708, 0.794], ["Nb", 0.6483, 0.4752, 0.8647], ["Nb", 0.3513, 0.5174, 0.9335], ["Mg", 0.1466, 0.9064, 0.8238], ["O", 0.4826, 0.2992, 0.8677], ["O", 0.5223, 0.8749, 0.8021], ["O", 0.6947, 0.5362, 0.9021], ["Nb", 0.1713, 0.9083, 0.8924], ["Nb", 0.1361, 0.607, 0.8809], ["O", 0.5105, 0.0143, 0.9645], ["O", 0.9885, 0.4998, 0.6332], ["O", 0.5359, 0.955, 0.9142], ["O", 0.4851, 0.9548, 0.7397], ["Mg", 0.8838, 0.0882, 0.8807], ["O", 0.165, 0.3382, 0.9621], ["O", 0.0771, 0.4979, 0.8472], ["O", 0.8385, 0.6678, 0.634], ["O", 0.6705, 0.3342, 0.6334], ["O", 0.8435, 0.4986, 0.6772], ["O", 0.2459, 0.7911, 0.9077], ["O", 0.0025, 0.5292, 0.7335], ["O", 0.4954, 0.0195, 0.6324], ["Mg", 0.3609, 0.8371, 0.9433], ["O", 0.1327, 0.7767, 0.8591], ["O", 0.1749, 0.2005, 0.6865], ["O", 0.1917, 0.8553, 0.7355], ["O", 0.9807, 0.998, 0.6355], ["Mg", 0.1869, 0.1936, 0.7303], ["O", 0.6574, 0.8222, 0.6338], ["Nb", 0.8854, 0.8946, 0.7722], ["Mg", 0.8587, 0.8502, 0.94], ["Mg", 0.9886, 0.3533, 0.9374], ["O", 0.346, 0.5039, 0.6809], ["O", 0.1599, 0.6602, 0.685], ["Mg", 0.6671, 0.5038, 0.6587], ["O", 0.9152, 0.2046, 0.8456], ["O", 0.8241, 0.0344, 0.7924], ["O", 0.649, 0.6645, 0.6775], ["O", 0.9523, 0.3595, 0.7925], ["O", 0.6427, 0.3286, 0.962], ["O", 0.0901, 0.1547, 0.898], ["O", 0.4965, 0.5076, 0.9637], ["Mg", 0.4604, 0.7564, 0.766], ["Nb", 0.502, 0.6934, 0.6635], ["O", 0.9706, 0.8746, 0.805], ["Nb", 0.6889, 0.979, 0.7186], ["Nb", 0.3205, 0.3324, 0.6631], ["O", 0.1983, 0.0454, 0.8586], ["O", 0.6662, 0.1839, 0.681]]}, "structure_after_r2scan": {"lattice_angstrom": [[9.228, 5.328, 0.0], [-9.228, 5.328, 0.0], [0.0, 0.0, 45.858]], "sites_fractional": [["Si", 0.9992, 0.4984, 0.5972], ["Si", 0.1645, 0.8307, 0.5971], ["Si", 0.9962, 0.9977, 0.5999], ["Si", 0.168, 0.3303, 0.5976], ["Si", 0.3363, 0.666, 0.598], ["Si", 0.3324, 0.1648, 0.5976], ["Si", 0.4985, 0.498, 0.5973], ["Si", 0.6646, 0.8316, 0.5981], ["Si", 0.4993, 0.0008, 0.597], ["Si", 0.6672, 0.3324, 0.5974], ["Si", 0.834, 0.6659, 0.598], ["Si", 0.8343, 0.1675, 0.5979], ["C", 0.1676, 0.6648, 0.5845], ["C", 0.3313, 0.9983, 0.584], ["C", 0.1647, 0.1627, 0.5845], ["C", 0.3326, 0.4982, 0.5839], ["C", 0.5001, 0.8341, 0.5841], ["C", 0.4998, 0.3317, 0.5841], ["C", 0.6663, 0.6654, 0.5844], ["C", 0.8317, 0.9993, 0.5849], ["C", 0.6677, 0.1666, 0.584], ["C", 0.8332, 0.4994, 0.5838], ["C", 0.9989, 0.8334, 0.5844], ["C", 0.0018, 0.3329, 0.5844], ["Si", 0.1669, 0.6661, 0.5429], ["Si", 0.3326, 0.9996, 0.5427], ["Si", 0.166, 0.1653, 0.5431], ["Si", 0.333, 0.4995, 0.5428], ["Si", 0.5002, 0.8336, 0.5429], ["Si", 0.5, 0.3331, 0.5428], ["Si", 0.6667, 0.6664, 0.543], ["Si", 0.8329, 0.9998, 0.5433], ["Si", 0.6671, 0.1666, 0.5427], ["Si", 0.8331, 0.4999, 0.5427], ["Si", 0.9996, 0.8337, 0.5431], ["Si", 0.0005, 0.3333, 0.5429], ["C", 0.1667, 0.5, 0.5291], ["C", 0.3333, 0.8333, 0.5291], ["C", 0.1667, 1.0, 0.5291], ["C", 0.3333, 0.3333, 0.5291], ["C", 0.5, 0.6667, 0.5291], ["C", 0.5, 0.1667, 0.5291], ["C", 0.6667, 0.5, 0.5291], ["C", 0.8333, 0.8333, 0.5291], ["C", 0.6667, 1.0, 0.5291], ["C", 0.8333, 0.3333, 0.5291], ["C", 0.0, 0.6667, 0.5291], ["C", 0.0, 0.1667, 0.5291], ["Si", 0.1667, 0.5, 0.4878], ["Si", 0.3333, 0.8333, 0.4878], ["Si", 0.1667, 1.0, 0.4878], ["Si", 0.3333, 0.3333, 0.4878], ["Si", 0.5, 0.6667, 0.4878], ["Si", 0.5, 0.1667, 0.4878], ["Si", 0.6667, 0.5, 0.4878], ["Si", 0.8333, 0.8333, 0.4878], ["Si", 0.6667, 1.0, 0.4878], ["Si", 0.8333, 0.3333, 0.4878], ["Si", 0.0, 0.6667, 0.4878], ["Si", 0.0, 0.1667, 0.4878], ["C", 0.1667, 0.6667, 0.474], ["C", 0.3333, 0.0, 0.474], ["C", 0.1667, 0.1667, 0.474], ["C", 0.3333, 0.5, 0.474], ["C", 0.5, 0.8333, 0.474], ["C", 0.5, 0.3333, 0.474], ["C", 0.6667, 0.6667, 0.474], ["C", 0.8333, 0.0, 0.474], ["C", 0.6667, 0.1667, 0.474], ["C", 0.8333, 0.5, 0.474], ["C", 0.0, 0.8333, 0.474], ["C", 0.0, 0.3333, 0.474], ["Si", 0.1667, 0.6667, 0.4329], ["Si", 0.3333, 0.0, 0.4329], ["Si", 0.1667, 0.1667, 0.4329], ["Si", 0.3333, 0.5, 0.4329], ["Si", 0.5, 0.8333, 0.4329], ["Si", 0.5, 0.3333, 0.4329], ["Si", 0.6667, 0.6667, 0.4329], ["Si", 0.8333, 0.0, 0.4329], ["Si", 0.6667, 0.1667, 0.4329], ["Si", 0.8333, 0.5, 0.4329], ["Si", 0.0, 0.8333, 0.4329], ["Si", 0.0, 0.3333, 0.4329], ["C", 1.0, 0.5, 0.4193], ["C", 0.1667, 0.8333, 0.4193], ["C", 0.0, 0.0, 0.4193], ["C", 0.1667, 0.3333, 0.4193], ["C", 0.3333, 0.6667, 0.4193], ["C", 0.3333, 0.1667, 0.4193], ["C", 0.5, 0.5, 0.4193], ["C", 0.6667, 0.8333, 0.4193], ["C", 0.5, 1.0, 0.4193], ["C", 0.6667, 0.3333, 0.4193], ["C", 0.8333, 0.6667, 0.4193], ["C", 0.8333, 0.1667, 0.4193], ["Si", 1.0, 0.5, 0.378], ["Si", 0.1667, 0.8333, 0.378], ["Si", 0.0, 0.0, 0.378], ["Si", 0.1667, 0.3333, 0.378], ["Si", 0.3333, 0.6667, 0.378], ["Si", 0.3333, 0.1667, 0.378], ["Si", 0.5, 0.5, 0.378], ["Si", 0.6667, 0.8333, 0.378], ["Si", 0.5, 1.0, 0.378], ["Si", 0.6667, 0.3333, 0.378], ["Si", 0.8333, 0.6667, 0.378], ["Si", 0.8333, 0.1667, 0.378], ["C", 0.1667, 0.6667, 0.3642], ["C", 0.3333, 0.0, 0.3642], ["C", 0.1667, 0.1667, 0.3642], ["C", 0.3333, 0.5, 0.3642], ["C", 0.5, 0.8333, 0.3642], ["C", 0.5, 0.3333, 0.3642], ["C", 0.6667, 0.6667, 0.3642], ["C", 0.8333, 0.0, 0.3642], ["C", 0.6667, 0.1667, 0.3642], ["C", 0.8333, 0.5, 0.3642], ["C", 0.0, 0.8333, 0.3642], ["C", 0.0, 0.3333, 0.3642], ["H", 0.1667, 0.6667, 0.3409], ["H", 0.3333, 0.0, 0.3409], ["H", 0.1667, 0.1667, 0.3409], ["H", 0.3333, 0.5, 0.3409], ["H", 0.5, 0.8333, 0.3409], ["H", 0.5, 0.3333, 0.3409], ["H", 0.6667, 0.6667, 0.3409], ["H", 0.8333, 0.0, 0.3409], ["H", 0.6667, 0.1667, 0.3409], ["H", 0.8333, 0.5, 0.3409], ["H", 0.0, 0.8333, 0.3409], ["H", 0.0, 0.3333, 0.3409], ["Si", 0.9994, 0.5003, 0.9991], ["Si", 0.1703, 0.8334, 0.9991], ["Si", 0.0014, 0.0027, 0.9995], ["Si", 0.1658, 0.334, 0.9992], ["Si", 0.3331, 0.6643, 0.9999], ["Si", 0.331, 0.1676, 0.0009], ["Si", 0.498, 0.5003, 0.0003], ["Si", 0.6701, 0.8396, 0.9996], ["Si", 0.5021, 0.004, 0.0007], ["Si", 0.6624, 0.3323, 0.9985], ["Si", 0.8342, 0.6679, 0.9992], ["Si", 0.8337, 0.1685, 0.0008], ["C", 0.1672, 0.6657, 0.0134], ["C", 0.334, 0.0011, 0.0137], ["C", 0.1654, 0.1685, 0.0139], ["C", 0.3323, 0.4994, 0.0136], ["C", 0.5, 0.8342, 0.0129], ["C", 0.4995, 0.3348, 0.0138], ["C", 0.6674, 0.6692, 0.0125], ["C", 0.8352, 0.0025, 0.0141], ["C", 0.6673, 0.1696, 0.0137], ["C", 0.8313, 0.4997, 0.0124], ["C", 0.0015, 0.834, 0.0125], ["C", 0.0007, 0.3351, 0.0132], ["Si", 0.1667, 0.6663, 0.0546], ["Si", 0.3333, 0.9998, 0.0548], ["Si", 0.166, 0.167, 0.0549], ["Si", 0.3327, 0.4995, 0.0548], ["Si", 0.4998, 0.8333, 0.0546], ["Si", 0.5002, 0.3337, 0.0548], ["Si", 0.667, 0.6672, 0.0544], ["Si", 0.8338, 0.0004, 0.0549], ["Si", 0.6666, 0.1676, 0.0549], ["Si", 0.8326, 0.4996, 0.0543], ["Si", 0.0003, 0.8333, 0.0543], ["Si", 0.0004, 0.3337, 0.0546], ["C", 0.1667, 0.5, 0.0685], ["C", 0.3333, 0.8333, 0.0685], ["C", 0.1667, 1.0, 0.0685], ["C", 0.3333, 0.3333, 0.0685], ["C", 0.5, 0.6667, 0.0685], ["C", 0.5, 0.1667, 0.0685], ["C", 0.6667, 0.5, 0.0685], ["C", 0.8333, 0.8333, 0.0685], ["C", 0.6667, 1.0, 0.0685], ["C", 0.8333, 0.3333, 0.0685], ["C", 0.0, 0.6667, 0.0685], ["C", 0.0, 0.1667, 0.0685], ["Si", 0.1667, 0.5, 0.1098], ["Si", 0.3333, 0.8333, 0.1098], ["Si", 0.1667, 1.0, 0.1098], ["Si", 0.3333, 0.3333, 0.1098], ["Si", 0.5, 0.6667, 0.1098], ["Si", 0.5, 0.1667, 0.1098], ["Si", 0.6667, 0.5, 0.1098], ["Si", 0.8333, 0.8333, 0.1098], ["Si", 0.6667, 1.0, 0.1098], ["Si", 0.8333, 0.3333, 0.1098], ["Si", 0.0, 0.6667, 0.1098], ["Si", 0.0, 0.1667, 0.1098], ["C", 0.1667, 0.6667, 0.1236], ["C", 0.3333, 0.0, 0.1236], ["C", 0.1667, 0.1667, 0.1236], ["C", 0.3333, 0.5, 0.1236], ["C", 0.5, 0.8333, 0.1236], ["C", 0.5, 0.3333, 0.1236], ["C", 0.6667, 0.6667, 0.1236], ["C", 0.8333, 0.0, 0.1236], ["C", 0.6667, 0.1667, 0.1236], ["C", 0.8333, 0.5, 0.1236], ["C", 0.0, 0.8333, 0.1236], ["C", 0.0, 0.3333, 0.1236], ["Si", 0.1667, 0.6667, 0.1647], ["Si", 0.3333, 0.0, 0.1647], ["Si", 0.1667, 0.1667, 0.1647], ["Si", 0.3333, 0.5, 0.1647], ["Si", 0.5, 0.8333, 0.1647], ["Si", 0.5, 0.3333, 0.1647], ["Si", 0.6667, 0.6667, 0.1647], ["Si", 0.8333, 0.0, 0.1647], ["Si", 0.6667, 0.1667, 0.1647], ["Si", 0.8333, 0.5, 0.1647], ["Si", 0.0, 0.8333, 0.1647], ["Si", 0.0, 0.3333, 0.1647], ["C", 1.0, 0.5, 0.1783], ["C", 0.1667, 0.8333, 0.1783], ["C", 0.0, 0.0, 0.1783], ["C", 0.1667, 0.3333, 0.1783], ["C", 0.3333, 0.6667, 0.1783], ["C", 0.3333, 0.1667, 0.1783], ["C", 0.5, 0.5, 0.1783], ["C", 0.6667, 0.8333, 0.1783], ["C", 0.5, 1.0, 0.1783], ["C", 0.6667, 0.3333, 0.1783], ["C", 0.8333, 0.6667, 0.1783], ["C", 0.8333, 0.1667, 0.1783], ["Si", 1.0, 0.5, 0.2196], ["Si", 0.1667, 0.8333, 0.2196], ["Si", 0.0, 0.0, 0.2196], ["Si", 0.1667, 0.3333, 0.2196], ["Si", 0.3333, 0.6667, 0.2196], ["Si", 0.3333, 0.1667, 0.2196], ["Si", 0.5, 0.5, 0.2196], ["Si", 0.6667, 0.8333, 0.2196], ["Si", 0.5, 1.0, 0.2196], ["Si", 0.6667, 0.3333, 0.2196], ["Si", 0.8333, 0.6667, 0.2196], ["Si", 0.8333, 0.1667, 0.2196], ["C", 0.1667, 0.6667, 0.2334], ["C", 0.3333, 0.0, 0.2334], ["C", 0.1667, 0.1667, 0.2334], ["C", 0.3333, 0.5, 0.2334], ["C", 0.5, 0.8333, 0.2334], ["C", 0.5, 0.3333, 0.2334], ["C", 0.6667, 0.6667, 0.2334], ["C", 0.8333, 0.0, 0.2334], ["C", 0.6667, 0.1667, 0.2334], ["C", 0.8333, 0.5, 0.2334], ["C", 0.0, 0.8333, 0.2334], ["C", 0.0, 0.3333, 0.2334], ["H", 0.1667, 0.6667, 0.2567], ["H", 0.3333, 0.0, 0.2567], ["H", 0.1667, 0.1667, 0.2567], ["H", 0.3333, 0.5, 0.2567], ["H", 0.5, 0.8333, 0.2567], ["H", 0.5, 0.3333, 0.2567], ["H", 0.6667, 0.6667, 0.2567], ["H", 0.8333, 0.0, 0.2567], ["H", 0.6667, 0.1667, 0.2567], ["H", 0.8333, 0.5, 0.2567], ["H", 0.0, 0.8333, 0.2567], ["H", 0.0, 0.3333, 0.2567], ["O", 0.1811, 0.8234, 0.9638], ["O", 0.6911, 0.9254, 0.857], ["O", 0.6742, 0.8372, 0.7475], ["Mg", 0.3296, 0.8151, 0.7077], ["Nb", 0.4796, 0.1331, 0.6625], ["Nb", 0.0289, 0.6784, 0.661], ["O", 0.9761, 0.7785, 0.6857], ["O", 0.3654, 0.5695, 0.7987], ["Mg", 0.6581, 0.4999, 0.9436], ["Mg", 0.5473, 0.8055, 0.8855], ["Nb", 0.1364, 0.487, 0.7185], ["O", 0.36, 0.9977, 0.6864], ["O", 0.8246, 0.1857, 0.9109], ["O", 0.9747, 0.53, 0.9043], ["O", 0.493, 0.4928, 0.6334], ["O", 0.1863, 0.4862, 0.9114], ["O", 0.3245, 0.1663, 0.9658], ["O", 0.358, 0.6698, 0.6333], ["O", 0.3425, 0.339, 0.9158], ["Nb", 0.3363, 0.9892, 0.7563], ["Mg", 0.0142, 0.6686, 0.9407], ["O", 0.3111, 0.0758, 0.91], ["O", 0.3072, 0.6406, 0.7334], ["Mg", 0.8363, 0.8318, 0.6623], ["Mg", 0.9855, 0.6951, 0.727], ["Mg", 0.9846, 0.1436, 0.6632], ["O", 0.8209, 0.9829, 0.6892], ["O", 0.3398, 0.6571, 0.9634], ["O", 0.8588, 0.7267, 0.7509], ["O", 0.8316, 0.1718, 0.965], ["O", 0.7863, 0.4445, 0.8453], ["O", 0.7887, 0.1374, 0.7354], ["Nb", 0.2661, 0.2196, 0.8795], ["Nb", 0.3773, 0.5451, 0.8365], ["Mg", 0.9464, 0.2025, 0.7641], ["O", 0.1751, 0.3169, 0.6336], ["O", 0.1238, 0.3285, 0.7384], ["O", 0.677, 0.1718, 0.8207], ["Nb", 0.8401, 0.3261, 0.6631], ["O", 0.0149, 0.0453, 0.7523], ["Mg", 0.467, 0.1556, 0.9429], ["O", 0.4892, 0.644, 0.9127], ["O", 0.2653, 0.3483, 0.8511], ["O", 0.1521, 0.8154, 0.6329], ["O", 0.9919, 0.3323, 0.6836], ["O", 0.0003, 0.8244, 0.9137], ["O", 0.3391, 0.1544, 0.7452], ["Nb", 0.7073, 0.0224, 0.9345], ["O", 0.5095, 0.8273, 0.6888], ["O", 0.5647, 0.5714, 0.8452], ["O", 0.6879, 0.8615, 0.9639], ["Nb", 0.6836, 0.9985, 0.82], ["O", 0.847, 0.1873, 0.634], ["O", 0.0047, 0.0078, 0.9639], ["O", 0.3571, 0.671, 0.8623], ["O", 0.3408, 0.1711, 0.6339], ["O", 0.7791, 0.9232, 0.912], ["Nb", 0.8801, 0.3299, 0.8284], ["O", 0.9969, 0.5019, 0.9635], ["Mg", 0.1699, 0.1648, 0.9424], ["O", 0.4848, 0.3169, 0.6771], ["O", 0.8329, 0.6667, 0.9622], ["O", 0.2871, 0.9504, 0.7946], ["Nb", 0.6436, 0.4625, 0.8648], ["Nb", 0.3477, 0.509, 0.9343], ["Mg", 0.1394, 0.8924, 0.8241], ["O", 0.4792, 0.2863, 0.8685], ["O", 0.5237, 0.8579, 0.8027], ["O", 0.6925, 0.5229, 0.902], ["Nb", 0.167, 0.899, 0.8925], ["Nb", 0.132, 0.5959, 0.8805], ["O", 0.5087, 0.0117, 0.9643], ["O", 0.9876, 0.4965, 0.6333], ["O", 0.53, 0.9375, 0.9143], ["O", 0.4797, 0.9393, 0.7408], ["Mg", 0.8794, 0.078, 0.8808], ["O", 0.1701, 0.3374, 0.9628], ["O", 0.0711, 0.4811, 0.8479], ["O", 0.8384, 0.6647, 0.6341], ["O", 0.67, 0.3315, 0.6335], ["O", 0.8425, 0.4944, 0.6774], ["O", 0.2353, 0.7777, 0.9085], ["O", 0.001, 0.5166, 0.7338], ["O", 0.4939, 0.0159, 0.6325], ["Mg", 0.3575, 0.833, 0.9433], ["O", 0.1257, 0.7624, 0.8595], ["O", 0.1744, 0.194, 0.6862], ["O", 0.1873, 0.8418, 0.7356], ["O", 0.9804, 0.9946, 0.6353], ["Mg", 0.1842, 0.1809, 0.7299], ["O", 0.6574, 0.8193, 0.634], ["Nb", 0.8815, 0.8807, 0.7715], ["Mg", 0.8598, 0.8469, 0.9406], ["Mg", 0.9743, 0.3579, 0.9343], ["O", 0.3456, 0.4994, 0.6808], ["O", 0.1551, 0.6529, 0.6852], ["Mg", 0.6662, 0.4988, 0.6585], ["O", 0.9081, 0.1904, 0.8453], ["O", 0.8243, 0.0224, 0.7926], ["O", 0.6483, 0.6596, 0.6775], ["O", 0.946, 0.3453, 0.7923], ["O", 0.6421, 0.3267, 0.9623], ["O", 0.0868, 0.1448, 0.8985], ["O", 0.4949, 0.5028, 0.9641], ["Mg", 0.4567, 0.7455, 0.7657], ["Nb", 0.5018, 0.6882, 0.663], ["O", 0.9643, 0.8616, 0.8049], ["Nb", 0.6866, 0.9659, 0.7184], ["Nb", 0.3188, 0.3275, 0.6627], ["O", 0.1915, 0.0328, 0.8589], ["O", 0.6652, 0.181, 0.6808]]}, "definitions": "The barrier for holes is the channel's valence edge less the insulator's, and that for electrons is the insulator's conduction edge less the channel's. By our own rule, the glass's valence edge passes over one filled level for every 20 anions, which in oxides usually puts it 0.2 to 0.7 eV under the highest, and with nitrogen can put it further. Its conduction edge passes over up to as many empty levels that are spread over fewer than ten atoms.", "run_times": ["r²SCAN and HSE06 on the channel's crystal (8 atoms): 8 s on 16 vCPUs (Intel Xeon).", "melt, quench and vibrations of the glass with PET-MAD, 6 runs (110 atoms): 2,274 to 3,875 s each on 4 vCPUs (AMD EPYC).", "r²SCAN relaxation of the glass in the DFT code, 6 runs (110 atoms): 249 to 923 s each on 16 vCPUs (AMD EPYC, Intel Xeon).", "levels of the glass in the DFT code, once with HSE06 and twice with dielectric-dependent PBE0, 6 runs (110 atoms): 264 to 522 s each on 16 vCPUs (AMD EPYC, Intel Xeon).", "melt and quench of the insulator on the channel with PET-MAD, 10 runs (279 atoms): 679 to 2,061 s each on 16 vCPUs (AMD EPYC, Intel Xeon).", "r²SCAN relaxation of the stack in the DFT code, 10 runs (375 atoms): 231 to 369 s each on 16 vCPUs (AMD EPYC, Intel Xeon)."]}